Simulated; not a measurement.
{"formula": "Ca5Bi3O", "space_group": "I4/mcm", "property": "surface energy and work function", "of": {"face": "(0 0 1)", "terminations": ["2 Ca, with BiO at 1.39 Å beneath it as cut", "CaBi2, with 2 Ca at 2.24 Å beneath it as cut"]}, "method": {"name": "r²SCAN+rVV10 on a slab", "program": "dft", "known_error": "In our r²SCAN tests, work functions were 0.2 eV too low on average and up to 0.7 (37 faces of 16 crystals), and five elements' mean surface energies within 21% of measurement; compounds' are untested."}, "notes": ["The surface stress is rough: in our test on one face of a metal, it went from 0.8 to 1.9 N/m with the mesh and the thickness.", "The cut breaks 20.1 Ca–Bi (3.30 to 3.63 Å) and 11.5 Ca–Ca (3.90 Å) bonds per nm², for the two new faces together.", "The slab's two sides differ, so its energy and stress are their means, and any pair of numbers is in the order of the terminations.", "The slab is bare and stoichiometric. A learned potential (PET-OMat) chose its cut and starting positions, from which r²SCAN+rVV10 relaxed it, with its middle held. A reconstruction may have been missed, and no other thickness was tried.", "The values leave out spin–orbit coupling."], "structure": {"cell": {"a": 8.345, "c": 14.527}, "sites": [["Ca", "4c", 0, 0, 0], ["Ca", "16l", 0.1451, 0.6451, 0.154], ["Bi", "4a", 0, 0, 0.25], ["Bi", "8h", 0.3509, 0.8509, 0], ["O", "4b", 0, 0.5, 0.25]], "relaxed_in": "r²SCAN+rVV10", "starting_structure": "a calculated one from the Alexandria database", "slab": {"atoms": 36, "thickness_A": 14.5, "surface_cell": {"a": 8.34, "b": 8.34, "gamma": 90.0}}}, "values": {"mean_surface_energy_J_per_m2": 1.02, "work_function_eV": [3.14, 4.59], "mean_tensile_surface_stress_averaged_over_directions_N_per_m": 0.7, "outer_atoms_move_out_from_slab_middle_A": [{"Ca": -0.17}, {"Ca": 0.14, "Bi": 0.14}]}, "ground_state": {"method": "r²SCAN+rVV10", "program": "dft", "energy_above_hull_meV_per_atom": 19, "magnetic_order": "none"}, "run_times": {"this_property": ["The learned potential PET-OMat, first guess at the structure, which DFT may not use (18 atoms): 7 s on 4 vCPUs (Intel Xeon).", "The learned potential PET-OMat, screening and relaxations of candidate slabs, 3 runs (at most 112 atoms): from 43 s (1 face) to 5.0 min (13 faces) on 16 vCPUs, summing to 7.2 min.", "r²SCAN+rVV10 relaxation in a fixed cell, 4 runs (cell with vacuum): from 57 s (54 atoms, 15 k-points, 5 steps) to 3.5 min (72 atoms, 12 k-points, 12 steps) on 16 vCPUs, summing to 7.7 min.", "r²SCAN+rVV10 single point, 2 runs: 5.9 min (18 atoms, 448 k-points) and 6.3 min (54 atoms, 28 k-points, cell with vacuum) on 4 vCPUs (Intel Xeon).", "r²SCAN+rVV10 single point, 4 runs: from 38 s (36 atoms, 49 k-points, cell with vacuum) to 5.2 min (72 atoms, 24 k-points, cell with vacuum) on 16 vCPUs, summing to 9.8 min.", "r²SCAN+rVV10 single point (36 atoms, 216 k-points): 7 s on one H100 GPU.", "r²SCAN+rVV10 single point with band energies (72 atoms, 24 k-points, bands at 14 k-points, cell with vacuum): 13 min on 16 vCPUs (Intel Xeon).", "Together these used 11 vCPU-hours and 7 s of an H100.", "These runs were for 4 cuts of its faces together."]}}